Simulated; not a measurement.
{"what": "The passage of one Pd atom through graphene with a divacancy whose 4 rim atoms are replaced by O.", "series": ["Metals through graphene with a divacancy whose 4 rim atoms are replaced by O (the metal changes)", "Pd through openings in graphene (the opening changes)"], "method": "Plane-wave PAW DFT in our DFT code, with a smooth cutoff about 540 eV, Gaussian smearing of 0.05 eV, a dipole correction and a search for lower electronic states at each minimum and top. Structures, and every value that names no other method, are from r²SCAN+rVV10 on a shifted 2×2 k-mesh, at its own lattice constant. The values of HSE06+rVV10, rev-vdW-DF2, RPBE are single points at those structures, and not their own minima or saddles. HSE06's rVV10 has our DFT code's own fitted damping. RPBE has no dispersion. Each value under energies includes the change that r²SCAN+rVV10 gave on a shifted 4×4 k-mesh. The periodic cell is neutral, with one guest, and the sheet free-standing, with no substrate, metal film or field. Energies are static, with no zero-point or thermal terms, and with collinear spin and no spin–orbit coupling.", "search": "The learned potential PET-MAD-S 1.6 proposed the structures: it dropped the atom on up to ten spots of each face (or of one, where they're alike) and put it at 16 random places in the sheet, all within 2.5 Å of the defect's middle, and relaxed 13 ways through, of which 2 had their minima relaxed in DFT. The minima and tops given here were then relaxed in r²SCAN+rVV10, with every atom free and the cell fixed, the tops by a climbing elastic band. The atom was also dropped into the widest channel in r²SCAN+rVV10 itself. The path is the lowest over all those hops, which may be joined through copies by symmetry. Hops that looked far lower than the highest weren't climbed. No path was tried on which the atom stays behind in place of one of the sheet's, so a lower route may exist. The landings and the path were chosen on the coarser k-mesh. In choosing the deepest minimum, one more within 0.15 eV of the lowest was also compared on the finer one. The hops include a band down the opening's middle, which r²SCAN+rVV10 climbed with no proposal.", "lab_check": "The barriers are unchecked, as we found no measured one for a metal's passage through a known opening. Against related measurements, mostly on supported sheets or bulk crystals, r²SCAN+rVV10 missed two of our marks. Taking a top under the free atom's energy plus 0.3 eV as passable, it gave 4 of 5 reported outcomes (3 of them inferred with DFT's help), but not the only one that was blocked, Au at bilayer silica. For K on graphene it gave a binding 46% (0.46 eV) stronger, and a height just over 7% lower, than those on graphite, against marks of 25% and 7%. It met our marks on 6 bond lengths in graphene's holes (1.2% off on average; 4 are EXAFS fits of N-doped carbon powders) and on adatoms' sites and magnetism (5 of 6 right, but not Co's site).", "known_errors": "The search can miss a lower path or minimum. A second one, with other random starts and twice the effort, moved 5 of 58 random cases' barriers by over 0.1 eV: one down by 0.4 eV (53%), and four up by 8 to 14%. Another learned potential led DFT to a barrier over 0.1 eV lower in 2 of 27 (by 4 to 5%), and to such a deeper minimum in 1 of 28 (by 7% of its binding). Cells about twice as large moved 10 barriers by 0.05 eV on average (1.5% of their mean, but 45% of the smallest), and their binding energies by up to 7%, though the cases that depend most on the k-mesh weren't among them. In 4 cases VASP, on the same structures, differed by up to 0.02 eV in the barrier (at most 8%) and up to 0.13 eV in the binding energy (29% of that one).", "definitions": "A minimum counts if the guest has pulled none of the sheet's atoms from its place and lies within 3.3 Å of the defect's axis, or else only where no other was found. A landing is the lowest such one that an atom dropped from that side relaxed into, which can lie within the sheet, or at which the proposed paths stopped at over 0.5 Å from the middle on that side, if the way from there has the same top. A barrier is the path's top over that landing, so it leaves out the energy to get away again afterwards. The binding energy is the free atom's and the empty sheet's, less that of the deepest minimum that counts, which needn't lie on the path. A height is over the sheet's middle plane, as that lies about the atom. The solid metal is fcc Pd.", "empty_sheet": {"cell": "C66O4", "unstrained_lattice_constant_A": 2.455, "faces_are_alike": true, "widest_straight_channel_radius_to_the_nuclei_A": 1.9, "buckling_A": 0.01, "cell_moment_muB": {"r²SCAN+rVV10": 0.0, "HSE06+rVV10": 0.0, "rev-vdW-DF2": 0.0, "RPBE": 0.0}, "work_function_of_the_upper_face_eV": 3.96, "about": "This is the lowest form that was found from starts near the plain cut. One whose atoms have hopped to other sites could be lower.", "largest_move_as_the_opening_relaxed_A": 0.1}, "free_atom_moment_muB": {"r²SCAN+rVV10": 0.0, "HSE06+rVV10": 0.0, "rev-vdW-DF2": 0.0, "RPBE": 0.0}, "energies": {"barrier_from_above_eV": {"r²SCAN+rVV10": 2.26, "HSE06+rVV10": 2.52, "rev-vdW-DF2": 2.2, "RPBE": 2.09}, "binding_energy_eV": {"r²SCAN+rVV10": 1.72, "HSE06+rVV10": 1.34, "rev-vdW-DF2": 1.55, "RPBE": 0.92}, "top_over_the_free_atom_eV": {"r²SCAN+rVV10": 0.55, "HSE06+rVV10": 1.18, "rev-vdW-DF2": 0.66, "RPBE": 1.18}, "deepest_minimum_over_the_solid_metal_eV": {"r²SCAN+rVV10": 2.72}, "top_over_the_solid_metal_eV": {"r²SCAN+rVV10": 4.98}, "deepest_minimum_over_an_adatom_on_the_perfect_sheet_eV": {"r²SCAN+rVV10": -0.2, "HSE06+rVV10": -0.15, "rev-vdW-DF2": -0.24, "RPBE": -0.27}, "top_over_an_adatom_on_the_perfect_sheet_eV": {"r²SCAN+rVV10": 2.06, "HSE06+rVV10": 2.37, "rev-vdW-DF2": 1.96, "RPBE": 1.83}}, "agreement": {"barrier_from_above": "The 4 functionals span 0.43 eV (19% of r²SCAN+rVV10's value), and agree on the sign.", "binding_energy": "The 4 functionals span 0.80 eV (47% of r²SCAN+rVV10's value), and agree on the sign.", "top_over_the_free_atom": "The 4 functionals span 0.63 eV (115% of r²SCAN+rVV10's value), and agree on the sign."}, "rates": {"about": "log₁₀ of the passages a second of an atom at the upper landing, by Arrhenius's law with an assumed, and not calculated, attempt frequency of 10¹³ per second. It leaves out getting away on the far side, and the atom's leaving by easier ways.", "at_100_C": {"r²SCAN+rVV10": -17.5, "HSE06+rVV10": -21.0, "rev-vdW-DF2": -16.7, "RPBE": -15.2, "spread_in_decades": 5.8}, "at_400_C": {"r²SCAN+rVV10": -3.9, "HSE06+rVV10": -5.9, "rev-vdW-DF2": -3.5, "RPBE": -2.6, "spread_in_decades": 3.2}}, "landing_from_above": {"height_A": 2.1, "nearest_neighbours_A": {"C": [2.09, 2.09]}, "guest_hirshfeld_moment_muB": 0.0, "guest_bader_charge_e": 0.1, "largest_move_of_a_sheet_atom_A": 0.23, "cell_moment_muB": {"r²SCAN+rVV10": 0.0, "HSE06+rVV10": 0.0, "rev-vdW-DF2": 0.0, "RPBE": 0.0}, "work_function_of_the_upper_face_eV": 3.76}, "top_of_the_path": {"height_A": -1.98, "nearest_neighbours_A": {"C": [1.9], "O": [1.96]}, "guest_hirshfeld_moment_muB": 0.0, "guest_bader_charge_e": 0.46, "sheet_bonds_opened": ["C–O from 1.38 to 2.32 Å"], "largest_move_of_a_sheet_atom_A": 1.24, "cell_moment_muB": {"r²SCAN+rVV10": 0.0, "HSE06+rVV10": 0.0, "rev-vdW-DF2": 0.0, "RPBE": 0.0}, "work_function_of_the_upper_face_eV": 4.03, "energy_of_bending_the_sheet_alone_eV": 3.54}, "path": {"about": "From above to below, in r²SCAN+rVV10, without the finer mesh. Energies count from the landing from above, and the images' include the smearing's entropy.", "steps": [{"minimum_eV": 0.0, "height_A": 2.1, "nearest_neighbours_A": {"C": [2.09, 2.09]}}, {"hop": "climbed", "top_eV": 1.54, "images_height_A": [2.1, 2.11, 2.03, 2.0, 1.87, 1.81, 1.26, 0.58], "images_eV": [0.0, 0.25, 0.63, 0.63, 1.54, 1.07, 1.22, 1.12], "images_cell_moment_muB": [0.0, 0.0, 0.0, 0.0, 0.0, 0.0, 1.0, 1.0], "its_dips_relaxed": [{"minimum_eV": 1.06, "height_A": 1.76, "nearest_neighbours_A": {"C": [1.98, 2.18]}}]}, {"minimum_eV": 1.12, "height_A": 0.58, "nearest_neighbours_A": {"C": [1.91, 2.11], "O": [2.14]}}, {"hop": "climbed", "top_eV": 2.26, "images_height_A": [0.58, 0.16, -0.22, -1.02, -1.8, -1.98, -2.23, -2.13, -2.1], "images_eV": [1.12, 1.29, 1.31, 1.61, 2.02, 2.26, 1.13, 0.21, 0.0], "images_cell_moment_muB": [1.0, 0.0, 0.0, 0.0, 0.0, 0.0, 0.0, 0.0, 0.0]}, {"minimum_eV": 0.0, "height_A": -2.1, "nearest_neighbours_A": {"C": [2.09, 2.09]}}], "higher_paths_tops_eV": [2.39, 2.39]}, "structures": {"about": "Cartesian positions in Å, from r²SCAN+rVV10, of the guest and of 24 of the sheet's atoms about its way.", "cell": [[14.728, 0.0, 0.0], [-7.364, 12.755, 0.0], [0.0, 0.0, 14.0]], "empty": ["C -1.78 2.49 0.00", "O -0.58 1.81 0.00", "C -1.82 3.88 0.00", "C 1.82 -3.88 0.00", "O 0.58 -1.81 0.00", "C 1.78 -2.49 0.00", "O 1.86 0.41 0.00", "C 3.04 -0.30 0.00", "C 0.63 2.48 0.00", "C 1.84 1.78 0.00", "C 2.98 -1.72 0.00", "C -4.27 -0.37 0.00", "C -3.07 -3.91 0.00", "C -1.85 -4.61 0.00", "C -4.30 -1.79 0.00", "C -3.06 -2.49 0.00", "C -3.04 0.30 0.00", "O -1.86 -0.41 0.00", "C -4.24 2.45 0.00", "C -2.98 1.72 0.00", "C -0.63 -3.90 0.00", "C 0.59 -4.62 0.00", "C -1.84 -1.78 0.00", "C -0.63 -2.48 0.00"], "landing_from_above": ["Pd -1.22 -2.12 2.19", "C -1.78 2.49 -0.04", "O -0.58 1.81 -0.04", "C -1.82 3.88 -0.03", "C 1.82 -3.89 0.02", "O 0.59 -1.82 -0.11", "C 1.79 -2.49 -0.02", "O 1.86 0.40 -0.04", "C 3.05 -0.30 -0.04", "C 0.62 2.48 -0.03", "C 1.84 1.78 -0.03", "C 2.99 -1.72 -0.03", "C -4.28 -0.36 0.02", "C -3.07 -3.90 0.06", "C -1.84 -4.61 0.06", "C -4.30 -1.79 0.03", "C -3.08 -2.49 0.11", "C -3.05 0.30 -0.02", "O -1.87 -0.40 -0.11", "C -4.25 2.45 -0.02", "C -2.99 1.73 -0.03", "C -0.62 -3.91 0.11", "C 0.60 -4.62 0.04", "C -1.85 -1.75 0.23", "C -0.59 -2.48 0.23"], "top_of_the_path": ["Pd -1.70 -1.10 -2.55", "C -1.81 2.52 0.12", "O -0.61 1.83 0.15", "C -1.83 3.91 0.22", "C 1.83 -3.91 0.00", "O 0.60 -1.92 -0.52", "C 1.80 -2.53 -0.20", "O 1.84 0.39 0.00", "C 3.04 -0.31 -0.06", "C 0.60 2.48 0.15", "C 1.82 1.77 0.09", "C 2.99 -1.74 -0.13", "C -4.25 -0.33 -0.39", "C -3.07 -3.94 -0.14", "C -1.85 -4.64 0.02", "C -4.25 -1.78 -0.46", "C -3.05 -2.57 -0.53", "C -3.08 0.47 -0.50", "O -1.96 0.18 -1.09", "C -4.28 2.49 0.14", "C -3.04 1.81 0.00", "C -0.61 -3.97 -0.03", "C 0.61 -4.65 0.09", "C -1.76 -2.13 -0.95", "C -0.57 -2.62 -0.45"]}, "run_times": ["relaxation with r²SCAN+rVV10 in our DFT code (2 atoms): 4 s on 8 vCPUs (AMD EPYC).", "starting structures, relaxed by the learned potential PET-MAD-S 1.6 (70 atoms): 58 s on 4 vCPUs (AMD EPYC).", "r²SCAN+rVV10 relaxations in our DFT code, with searches for lower electronic states, 11 runs (70 to 71 atoms): 95 to 310 s each on 16 vCPUs (AMD EPYC, Intel Xeon).", "a search for resting places and paths, by the learned potential PET-MAD-S 1.6 (71 atoms): 1,973 s on 8 vCPUs (AMD EPYC).", "r²SCAN+rVV10 climbing elastic band in our DFT code, with a search for lower electronic states at its top, 6 runs (71 atoms): 606 to 6,565 s each on 16 vCPUs (AMD EPYC, Intel Xeon).", "single points in our DFT code, with searches for lower electronic states, by r²SCAN+rVV10, rev-vdW-DF2, RPBE, 5 runs (1 to 71 atoms): 104 to 1,016 s each on 16 vCPUs (AMD EPYC, Intel Xeon 6975P-C).", "HSE06+rVV10 single point in our DFT code, started from r²SCAN+rVV10's, with searches for lower electronic states, 4 runs (1 to 71 atoms): 20 to 37 s each on one H200.", "single points in our DFT code, with searches for lower electronic states, by r²SCAN+rVV10 (70 atoms): 123 s on 16 vCPUs (AMD EPYC).", "r²SCAN+rVV10 relaxation of the solid metal in our DFT code (1 atoms): 8 s on 8 vCPUs (AMD EPYC)."]}